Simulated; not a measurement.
{"formula": "Sc3NiGa3", "space_group": "C2/m", "property": "relaxed structure and formation energy", "method": {"name": "r²SCAN", "program": "dft", "known_error": "On alloys and other crystals with few anions or none in our tests, it missed measured formation enthalpies by 0.05 eV per atom and volumes by 1.5% on average. Its competing phases and elements may have used any of our builds. Put on one zero, their energies agreed within 0.13 meV per atom in nine of ten, but about one magnetic run in fifty ended in another state."}, "notes": ["A learned potential took the relaxation's first steps, and DFT finished it. No distortion of lower symmetry was looked for, except any that an order of spins or orbitals brings, so the crystal may be unstable against one.", "The hull is built from a list of measured and predicted phases of these elements, in the same method. Most of those were relaxed by a learned potential and then loosely by DFT, which in a few left the potential's cell as it was.", "In our tests the cohesive energies of 22 transition metals missed by 0.4 eV per atom on average, and a compound carries its elements' errors in proportion.", "The states at the Fermi level are averaged over about 0.1 eV.", "A label such as Sc1 counts that element's sites, in the structure's order.", "The formation energy is relative to hcp Sc (ferromagnetic in r²SCAN, unlike the real metal; the moments lower that metal by about 40 meV per Sc atom), ferromagnetic fcc Ni and α-Ga.", "Our list of phases has no other structure of this formula, so none was compared."], "structure": {"cell": {"a": 9.976, "b": 4.048, "c": 13.334, "beta": 109.38}, "sites": [["Sc", "4i", 0.0302, 0, 0.3837], ["Sc", "4i", 0.1028, 0, 0.9226], ["Sc", "4i", 0.2371, 0, 0.2345], ["Ni", "4i", 0.2563, 0, 0.6097], ["Ga", "4i", 0.3572, 0, 0.4592], ["Ga", "4i", 0.3854, 0, 0.9232], ["Ga", "4i", 0.4722, 0, 0.7648]], "relaxed_in": "r²SCAN", "before_relaxation": {"source": "a calculated one from the Alexandria database", "space_group": "C2/m", "cell": {"a": 10.044, "b": 4.071, "c": 13.419, "beta": 109.34}, "sites": [["Sc", "4i", 0.0266, 0, 0.3823], ["Sc", "4i", 0.1037, 0, 0.9231], ["Sc", "4i", 0.2362, 0, 0.2343], ["Ni", "4i", 0.2568, 0, 0.6113], ["Ga", "4i", 0.357, 0, 0.46], ["Ga", "4i", 0.3847, 0, 0.9233], ["Ga", "4i", 0.4747, 0, 0.7654]]}}, "values": {"formation_energy_eV_per_atom": -0.674, "energy_above_hull_meV_per_atom": 13, "cohesive_energy_eV_per_atom": 4.28, "band_gap_eV": 0.0, "states_at_fermi_level_per_eV_per_atom": 0.49, "unenhanced_sommerfeld_coefficient_mJ_per_K2_per_mol_of_atoms": 1.15, "density_g_per_cm3": 5.27, "volume_Å3_per_atom": 18.14, "magnetic_order": "none", "dimensions_of_bonding": 3, "is_polar": false, "nearest_neighbours_Å": {"Ni–Ga": 2.35, "Ga–Ga": 2.51, "Sc–Ga": 2.82}, "neighbours": {"Sc1": "7 Ga at 2.83 to 3.08 Å, 4 Ni (1 at 2.89, 2 at 2.92 and 1 at 3.11 Å) and 4 Sc (1 at 3.31, 1 at 3.35 and 2 at 3.57 Å)", "Sc2": "7 Ga at 2.82 to 2.97 Å and 6 Sc at 3.34 to 3.64 Å", "Sc3": "6 Ga at 2.83 to 2.91 Å, 2 Ni at 2.89 Å and 6 Sc at 3.31 to 3.64 Å", "Ni": "4 Ga (2 at 2.35, 1 at 2.44 and 1 at 2.53 Å) and 6 Sc (3 at 2.89, 2 at 2.92 and 1 at 3.11 Å)", "Ga1": "3 Ni (2 at 2.35 and 1 at 2.53 Å), 1 Ga at 2.69 Å and 6 Sc at 2.83 to 3.08 Å", "Ga2": "2 Ga at 2.51 and 2.53 Å (102° apart) and 7 Sc at 2.82 to 2.97 Å", "Ga3": "1 Ni at 2.44 Å, 1 Ga at 2.53 Å and 7 Sc (2 at 2.83, 3 at 2.90 and 2 at 2.91 Å)"}, "shortest_distances_of_other_pairs_Å": {"Ni–Ni": 3.52}, "lowest_mixture_of_other_formulas": [{"formula": "Sc11Ni4Ga9", "space_group": "Cmmm", "share_of_atoms": 0.686, "formation_energy_eV_per_atom": -0.674, "structure_is_from": "Alexandria"}, {"formula": "Sc3NiGa5", "space_group": "P-62m", "share_of_atoms": 0.257, "formation_energy_eV_per_atom": -0.721, "structure_is_by_analogy": true}, {"formula": "ScGa", "space_group": "Cmcm", "share_of_atoms": 0.057, "formation_energy_eV_per_atom": -0.683, "structure_is_from": "the Materials Project"}], "energy_above_that_mixture_meV_per_atom": 13}, "notes_on_the_results": {"notes": ["The relaxed crystal is itself among the listed phases, one from Alexandria.", "No lower state came from starting with parallel or opposed spins."]}, "run_times": {"relaxation_and_ground_state": ["The learned potential PET-OMat, first guess at the structure, which DFT may not use (14 atoms): 12 s on 4 vCPUs (AMD EPYC).", "r²SCAN single point, 2 runs (14 atoms): 20 s (144 k-points, light settings) and 35 s (36 k-points, spin-polarised) on 4 vCPUs.", "r²SCAN single point, 10 runs (14 atoms): from 11 s to 24 s (both of those: 144 k-points, spin-polarised, light settings) on 16 vCPUs (AMD EPYC), summing to 2.8 min.", "r²SCAN relaxation (14 atoms, 144 k-points, 5 steps): 15 s on 16 vCPUs (AMD EPYC).", "r²SCAN single point with band energies (14 atoms, 200 k-points, bands at 253 k-points): 23 s on 16 vCPUs (AMD EPYC).", "Together these used 59 vCPU-minutes."]}}